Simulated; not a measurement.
{"formula": "Rh2MnIn", "space_group": "Fm-3m", "property": "relaxed structure and formation energy", "method": {"name": "r²SCAN", "program": "dft", "known_error": "On magnetic metals in our tests, it missed measured formation enthalpies by 0.08 eV per atom and volumes by 2% on average. Its competing phases and elements may have used any of our builds. Put on one zero, their energies agreed within 0.13 meV per atom in nine of ten, but about one magnetic run in fifty ended in another state."}, "notes": ["A learned potential took the relaxation's first steps, and DFT finished it. No distortion of lower symmetry was looked for, except any that an order of spins or orbitals brings, so the crystal may be unstable against one.", "The hull is built from a list of measured and predicted phases of these elements, in the same method. Most of those were relaxed by a learned potential and then loosely by DFT, which in a few left the potential's cell as it was.", "In our tests the cohesive energies of 22 transition metals missed by 0.4 eV per atom on average, and a compound carries its elements' errors in proportion.", "The states at the Fermi level are averaged over about 0.1 eV.", "Our list of phases has no other structure of this formula, so none was compared.", "The relaxed crystal is itself among the listed phases, one from the Materials Project.", "r²SCAN can give a metal moments that are too large, or that the real one lacks, and can choose the wrong order."], "caution": "Some of these results are doubtful; see the notes after them.", "values": {"formation_energy_eV_per_atom": -0.529, "energy_above_hull_meV_per_atom": 0, "cohesive_energy_eV_per_atom": 4.66, "band_gap_eV": 0.0, "states_at_fermi_level_per_eV_per_atom": 0.33, "unenhanced_sommerfeld_coefficient_mJ_per_K2_per_mol_of_atoms": 0.78, "density_g_per_cm3": 10.21, "volume_Å3_per_atom": 15.27, "magnetic_order": "antiferromagnetic", "kind_of_order_is_decided_in_this_method": true, "net_moment_μB_per_formula_unit": 0.0, "dimensions_of_bonding": 3, "is_polar": false, "nearest_neighbours_Å": {"Rh–In": 2.71, "Rh–Mn": 2.71}, "neighbours": {"Rh": "4 Mn at 2.71 Å, 4 In at 2.71 Å and 6 Rh at 3.13 Å", "Mn": "8 Rh at 2.71 Å and 6 In at 3.13 Å", "In": "8 Rh at 2.71 Å and 6 Mn at 3.13 Å"}, "lowest_mixture_of_other_formulas": [{"formula": "MnRh3In2", "space_group": "P-3m1", "share_of_atoms": 0.75, "formation_energy_eV_per_atom": -0.541, "structure_is_by_analogy": true}, {"formula": "MnRh", "space_group": "Pm-3m", "share_of_atoms": 0.25, "formation_energy_eV_per_atom": -0.42, "structure_is_from": "the Materials Project"}], "energy_above_that_mixture_meV_per_atom": -18}, "structure": {"cell": {"a": 6.252}, "sites": [["Rh", "8c", 0.25, 0.25, 0.25], ["Mn", "4a", 0, 0, 0], ["In", "4b", 0.5, 0.5, 0.5]], "relaxed_in": "r²SCAN", "before_relaxation": {"source": "a calculated one from the Open Quantum Materials Database", "space_group": "Fm-3m", "cell": {"a": 6.283}, "sites": [["Rh", "8c", 0.25, 0.25, 0.25], ["Mn", "4a", 0, 0, 0], ["In", "4b", 0.5, 0.5, 0.5]]}}, "notes_on_the_results": {"notes": ["The formation energy is relative to fcc Rh, antiferromagnetic δ-Mn (lower in r²SCAN than its usual form) and tetragonal In.", "In its magnetic order, a distortion shifts atoms by up to 0.02 Å, which is averaged out in the structure that is given."]}, "run_times": {"relaxation_and_ground_state": ["The learned potential PET-OMat, first guess at the structure, which DFT may not use (4 atoms): 8 s on 4 vCPUs (Intel Xeon).", "r²SCAN single point, 6 runs (spin-polarised): from 4 s (4 atoms, 5×5×5 k-mesh) to 14 s (8 atoms, 512 k-points, light settings) on 4 vCPUs (AMD EPYC), summing to 48 s.", "r²SCAN single point, 5 runs (spin-polarised): from 7 s (8 atoms, 864 k-points) to 31 s (16 atoms, 1,024 k-points) on 16 vCPUs (AMD EPYC), summing to 73 s.", "r²SCAN relaxation (4 atoms, 9×9×9 k-mesh, spin-polarised, 4 steps): 11 s on 4 vCPUs (AMD EPYC).", "r²SCAN relaxation, 4 runs (spin-polarised): from 8 s (8 atoms, 338 k-points, 4 steps) to 10 s (16 atoms, 169 k-points, 4 steps) on 16 vCPUs (AMD EPYC), summing to 36 s.", "r²SCAN single point with band energies (16 atoms, 1,024 k-points, bands at 111 k-points, spin-polarised): 59 s on 16 vCPUs (AMD EPYC).", "Together these used 49 vCPU-minutes."]}}